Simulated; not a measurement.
{"formula": "CdSe", "space_group": "P6_3mc", "property": "point defect", "of": {"defect": "Se vacancy"}, "method": {"name": "HSE06 supercell at one k-point, with the atoms relaxed from where r²SCAN+rVV10 left them after a search in PBEsol, and corrected for its size, with r²SCAN+rVV10's changes of energy in a larger supercell of 96 atoms", "program": "VASP 6.6.1, with our DFT code for the band gap and the permittivities, and pydefect 0.10.1 for the correction", "known_error": "Seven anion vacancies' levels were 0.5 eV from measured ones on average; those tests had no larger supercell and no relaxation in the hybrid."}, "notes": ["Charges from +2 to 0 were calculated, in a supercell of 48 atoms whose images lie 11.1 Å apart. There, at one mean-value k-point, away from Γ, VASP relaxed seven defect structures with PBEsol, and then, with r²SCAN+rVV10, the best at each charge that the defect held. A relaxation stops, often at its first step in the second functional, once it is predicted to gain under 4 meV more in the first or 8 meV in the second, and that gain is counted. One that runs out of steps may have up to 50 meV left. The size correction (after Kumagai and Oba) uses a static permittivity of 9.4 to 9.9 by axis."], "caution": "Some of these results are doubtful; see the notes after them.", "values": {"host_band_gap_eV": 1.58, "stable_charges": [2, 0], "further_charges_may_be_stable": true, "transition_levels": [{"charges": "+2/0", "above_valence_band_eV": 1.1, "below_conduction_band_eV": 0.48}]}, "structure": {"cell": {"a": 4.317, "c": 7.042}, "sites": [["Cd", "2b", "1/3", "2/3", 0], ["Se", "2b", "1/3", "2/3", 0.3757]], "relaxed_in": "r²SCAN+rVV10", "starting_structure": "a measured one from the Crystallography Open Database"}, "ground_state": {"method": "r²SCAN+rVV10", "program": "our DFT code", "energy_above_hull_meV_per_atom": 0, "magnetic_order": "none"}, "notes_on_the_results": {"notes": ["VASP then relaxed the perfect cell and three of the defect's structures in HSE06, on the same lattice but without dispersion forces. The perfect cell's atoms hardly moved. The valence-band top is the perfect cell's highest level, moved by r²SCAN's step from its k-point to the true top, and the gap of 1.6 eV is HSE06's by our DFT code.", "With r²SCAN+rVV10, VASP also relaxed the states that are stable or nearly so in a larger supercell, of 96 atoms whose images lie 14.1 Å apart, and corrected them likewise. That changed their energies by +0.03 eV at +2, +0.02 eV at +1 and −0.19 eV at 0. HSE06 wasn't run in that cell, and its energies at those charges are given the same changes. A still larger cell might move a level by up to as much again, either way.", "As the Fermi level rises through the gap, the defect's charge goes from +2 to 0. (+2/0) lies 1.10 eV above the valence-band top and 0.48 eV below the conduction-band bottom. It takes more than one electron at once (negative U), and there the charge +1 lies 0.42 eV higher by a hydrogen-like estimate. No negative state was found to be stable in the gap.", "Counting from the valence-band top, the study from r²SCAN+rVV10's energies, in the same gap, has (+2/0) at 0.86 eV.", "At a charge of +2, its 4 nearest Cd (at first 2.64 Å away) move about 0.65 Å outwards. At a charge of 0, its 4 nearest Cd (at first 2.64 Å away) move by up to 0.2 Å outwards and 0.8 Å inwards.", "The defect's own relaxation in HSE06 gained 0.00 eV at +2, 0.01 eV at +1 and 0.01 eV at 0.", "No run was made at a negative charge, since the search stops where PBEsol shows no level of the defect's own for more electrons, so such a state isn't ruled out.", "The remaining notes are on the crystal's structure and ground state.", "At its size, the gap in r²SCAN+rVV10 is typically 20 to 40% too narrow, by our tests, and can be under half the real one."]}, "run_times": {"this_property": ["Our DFT code, r²SCAN single point, 2 runs (4 atoms): 6 s (108 k-points) and 7 s (486 k-points) on 4 vCPUs (AMD EPYC).", "Our DFT code, r²SCAN single point with band energies, 3 runs (4 atoms): from 5 s (108 k-points, bands at 3 k-points) to 8 s (108 k-points, bands at 64 k-points) on 4 vCPUs (AMD EPYC), summing to 20 s.", "Our DFT code, HSE06 single point (4 atoms, 196 k-points): 13 s on 16 vCPUs (AMD EPYC).", "Our DFT code, r²SCAN DFPT Γ-point phonons, permittivity and Born charges with their ground state (4 atoms, 245 k-points, 700-point k-mesh for the density and further k-points of its own for the field's response): 83 s on 4 vCPUs (AMD EPYC).", "pydefect, finite-size charge corrections, 10 runs: 2 to 4 s each on 4 vCPUs, summing to 25 s.", "Its runs, timed or not, include those on the perfect crystal, and the semilocal search for the defect's structures."]}}